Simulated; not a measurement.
{"formula": "Ba2SiO4", "space_group": "Pnma", "property": "Bader charges", "method": {"name": "r²SCAN, with Bader's analysis of the density", "program": "our DFT code", "known_error": "In our tests on over 100 crystals, our DFT code's and VASP's mean charges of an element differed by 0.01 e in the median, and by about 0.3 e at most, in perchlorates, where our DFT code's match a calculation with all the electrons."}, "notes": ["A Bader charge is not an oxidation state: in a salt it's usually smaller, and in an alloy it also counts how the atoms share the space.", "Our own script averages the atoms' charges, and gives any maximum of the density on a bond between two like atoms of a non-metal or metalloid to those atoms.", "The remaining notes are on the crystal's structure and ground state.", "A crystal with this formula and space group has been made, but this one began from another, predicted structure, and needn't have the same arrangement of atoms.", "The gap in r²SCAN is typically 20 to 30% too narrow, by our tests."], "caution": "The crystal's structure or ground state is in some doubt; see the notes after the results.", "values": {"mean_charges_e": {"Ba": 1.61, "Si": 3.28, "O": -1.63}, "mean_basin_volumes_Å3": {"Ba": 26.6, "Si": 2.9, "O": 18.5}}, "structure": {"cell": {"a": 12.387, "b": 7.808, "c": 5.415}, "sites": [["Ba", "4a", 0, 0, 0], ["Ba", "4c", 0.2145, 0.25, 0.4833], ["Si", "4c", 0.3985, 0.25, 0.9365], ["O", "4c", 0.022, 0.25, 0.6811], ["O", "4c", 0.4059, 0.25, 0.2378], ["O", "8d", 0.1639, 0.5799, 0.3259]], "relaxed_in": "r²SCAN", "starting_structure": "a guess, made by putting other elements into a known structure and scaling its cell"}, "ground_state": {"method": "r²SCAN", "program": "our DFT code", "energy_above_hull_meV_per_atom": 104, "magnetic_order": "none"}, "notes_on_the_results": {"notes": ["The remaining notes are on the crystal's structure and ground state.", "The crystal lies 104 meV per atom above another structure of this formula, one from the Materials Project in space group Pnma too but with its atoms arranged differently."]}, "run_times": {"this_property": ["Our DFT code, r²SCAN single point with Bader charges (28 atoms, 105 k-points): 19 s on 16 vCPUs (AMD EPYC)."]}}